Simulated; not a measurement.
{"formula": "La2Mg2Rh4B", "space_group": "I4/mmm", "property": "relaxed structure and formation energy", "method": {"name": "r²SCAN", "program": "dft", "known_error": "On alloys and other crystals with few anions or none in our tests, it missed measured formation enthalpies by 0.05 eV per atom and volumes by 1.5% on average. Its competing phases and elements may have used any of our builds. Put on one zero, their energies agreed within 0.13 meV per atom in nine of ten, but about one magnetic run in fifty ended in another state."}, "notes": ["A learned potential took the relaxation's first steps, and DFT finished it. No distortion of lower symmetry was looked for, except any that an order of spins or orbitals brings, so the crystal may be unstable against one.", "The hull is built from a list of measured and predicted phases of these elements, in the same method. Most of those were relaxed by a learned potential and then loosely by DFT, which in a few left the potential's cell as it was.", "In our tests the cohesive energies of 22 transition metals missed by 0.4 eV per atom on average, and a compound carries its elements' errors in proportion.", "The states at the Fermi level are averaged over about 0.1 eV.", "Our list of phases has no other structure of this formula, so none was compared."], "caution": "Some of these results are doubtful; see the notes after them.", "structure": {"cell": {"a": 6.387, "c": 7.934}, "sites": [["La", "4d", 0, 0.5, 0.25], ["Mg", "4e", 0, 0, 0.3143], ["Rh", "8h", 0.2332, 0.2332, 0], ["B", "2a", 0, 0, 0]], "relaxed_in": "r²SCAN", "before_relaxation": {"source": "a calculated one from the Alexandria database", "space_group": "I4/mmm", "cell": {"a": 6.395, "c": 8.003}, "sites": [["La", "4d", 0, 0.5, 0.25], ["Mg", "4e", 0, 0, 0.311], ["Rh", "8h", 0.2349, 0.2349, 0], ["B", "2a", 0, 0, 0]]}}, "values": {"formation_energy_eV_per_atom": -0.574, "energy_above_hull_meV_per_atom": 94, "cohesive_energy_eV_per_atom": 4.93, "band_gap_eV": 0.0, "states_at_fermi_level_per_eV_per_atom": 0.5, "unenhanced_sommerfeld_coefficient_mJ_per_K2_per_mol_of_atoms": 1.17, "density_g_per_cm3": 7.68, "volume_Å3_per_atom": 17.98, "magnetic_order": "none", "dimensions_of_bonding": 3, "is_polar": false, "nearest_neighbours_Å": {"Rh–B": 2.11, "Mg–B": 2.49, "La–Rh": 3.01}, "neighbours": {"La": "8 Rh at 3.01 Å and 4 Mg at 3.23 Å [distorted cuboctahedron]", "Mg": "1 B at 2.49 Å, 4 Rh at 2.82 Å, 1 Mg at 2.95 Å and 4 La at 3.23 Å", "Rh": "1 B at 2.11 Å, 2 Mg at 2.82 Å, 2 Rh at 2.98 Å and 4 La at 3.01 Å", "B": "4 Rh at 2.11 Å and 2 Mg at 2.49 Å [BRh₄Mg₂ octahedron, uneven bonds]"}, "shortest_distances_of_other_pairs_Å": {"La–La": 3.97}, "lowest_mixture_of_other_formulas": [{"formula": "Mg2Rh2B", "space_group": "Cmmm", "share_of_atoms": 0.556, "formation_energy_eV_per_atom": -0.554, "structure_is_from": "OQMD"}, {"formula": "LaRh", "space_group": "P6_3/mmc", "share_of_atoms": 0.444, "formation_energy_eV_per_atom": -0.812, "structure_is_from": "Alexandria"}], "energy_above_that_mixture_meV_per_atom": 94}, "notes_on_the_results": {"notes": ["In a separate calculation of its elastic constants at 0 K, a strain lowered the structure's energy, so it came out mechanically unstable. These values are for it undistorted.", "The formation energy is relative to double hcp La, hcp Mg, fcc Rh and α-rhombohedral B.", "No lower state came from starting with parallel or opposed spins."]}, "run_times": {"relaxation_and_ground_state": ["The learned potential PET-MAD, first guess at the structure, which DFT may not use (9 atoms): 18 s on 4 vCPUs (AMD EPYC).", "r²SCAN single point, 10 runs: from 7 s (9 atoms, 192 k-points, light settings) to 22 s (9 atoms, 192 k-points, spin-polarised, light settings) on 4 vCPUs, summing to 2.4 min.", "r²SCAN single point (18 atoms, 96 k-points, spin-polarised, light settings): 9 s on 16 vCPUs (Intel Xeon).", "r²SCAN relaxation (9 atoms, 7×7×7 k-mesh, 5 steps): 7 s on 16 vCPUs (AMD EPYC).", "r²SCAN single point with band energies (9 atoms, 7×7×7 k-mesh, bands at 145 k-points): 9 s on 16 vCPUs (AMD EPYC).", "Together these used 17 vCPU-minutes."]}}